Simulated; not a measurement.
{"formula": "Ni2Mn3V(PO4)6", "space_group": "P1", "property": "effective masses", "method": {"name": "r²SCAN+U without spin–orbit coupling or phonons, as the bare bands' conductivity masses, averaged over each edge's carriers at 300 K", "program": "The DFT code and BoltzTraP2 26.3.1"}, "notes": ["A carrier's mass is the harmonic mean over directions.", "The distance to the next band is the least at one k-point, among the states within 0.1 eV of the edge.", "A density-of-states mass is that of one band with both spins which would hold as many carriers.", "The moments are held in their order, which a real crystal may have lost at 300 K. Another order, even of nearly the same energy, can halve or double a heavy mass.", "Values are capped at 50 mₑ. A heavier mass is only rough, and the interpolation's noise can make it far too light.", "These masses can depend strongly on the U, and with the same U two codes differed by a quarter in one of our tests. Real carriers in such a crystal may hop as small polarons, which are left out.", "Coordinates of k are in the reciprocal axes of the conventional cell.", "The remaining notes are on the crystal's structure and ground state.", "In our tests on oxides, the gap in r²SCAN with a U missed measured ones by 0.5 eV on average, and was about as often too wide as too narrow.", "r²SCAN+U can choose the wrong magnetic order, or give one to a crystal that really has none.", "With a U, an order of the d orbitals can distort a crystal far more than it really does."], "caution": "Some of these results are doubtful; see the notes after them.", "values": {"electron_mass_mₑ": 1.3, "electron_masses_by_direction_mₑ": {"at 3° from c": 0.87, "at 4° from a": 0.88, "normal to the ac plane": "over 50"}, "electron_density_of_states_mass_mₑ": 1.6, "effective_density_of_conduction_states_at_300_K_per_cm3": 5.2e+19, "conduction_bottom_at": "zone-boundary point k = (0, 0.5, 0)", "distance_to_the_next_conduction_band_of_its_spin_eV": 0.23, "distance_to_the_conduction_bottom_of_the_other_spin_eV": 0.47, "hole_mass_mₑ": 8.6, "hole_masses_by_direction_mₑ": {"at 2° from the normal to the ac plane": 5.0, "at 16° from c": 11, "at 16° from a": 16}, "hole_density_of_states_mass_mₑ": 7.0, "effective_density_of_valence_states_at_300_K_per_cm3": 4.6e+20, "valence_top_at": "zone-boundary point k = (0, 0.5, 0)", "distance_to_the_next_valence_band_of_its_spin_eV": 0.01, "distance_to_the_valence_top_of_the_other_spin_eV": 0.03}, "structure": {"cell": {"a": 8.205, "b": 8.419, "c": 8.422, "alpha": 119.93, "beta": 90.02, "gamma": 118.47}, "sites": [["Ni", "1a", 0, 0, 0], ["Ni", "1a", 0.4991, 0.9918, 0.4964], ["Mn", "1a", 0.135, 0.7087, 0.8563], ["Mn", "1a", 0.3608, 0.2832, 0.6421], ["Mn", "1a", 0.8561, 0.2787, 0.1405], ["V", "1a", 0.6435, 0.7117, 0.3595], ["P", "1a", 0.0443, 0.7781, 0.5355], ["P", "1a", 0.2474, 0.4965, 0.0409], ["P", "1a", 0.4567, 0.213, 0.2543], ["P", "1a", 0.545, 0.7972, 0.7549], ["P", "1a", 0.7475, 0.4922, 0.9559], ["P", "1a", 0.9523, 0.1991, 0.4526], ["O", "1a", 0.0461, 0.8137, 0.7354], ["O", "1a", 0.0846, 0.316, 0.0614], ["O", "1a", 0.1173, 0.1734, 0.4865], ["O", "1a", 0.188, 0.6251, 0.0089], ["O", "1a", 0.2435, 0.9419, 0.5466], ["O", "1a", 0.2586, 0.0552, 0.1005], ["O", "1a", 0.3066, 0.3687, 0.8794], ["O", "1a", 0.3805, 0.8215, 0.8152], ["O", "1a", 0.4085, 0.6707, 0.2406], ["O", "1a", 0.449, 0.1738, 0.4165], ["O", "1a", 0.5115, 0.4463, 0.3337], ["O", "1a", 0.525, 0.5895, 0.7019], ["O", "1a", 0.5634, 0.8326, 0.5887], ["O", "1a", 0.5871, 0.3087, 0.7581], ["O", "1a", 0.6139, 0.1784, 0.1773], ["O", "1a", 0.6726, 0.6019, 0.114], ["O", "1a", 0.7484, 0.984, 0.9171], ["O", "1a", 0.7515, 0.0096, 0.4251], ["O", "1a", 0.8197, 0.3764, 0.9976], ["O", "1a", 0.8883, 0.8169, 0.4948], ["O", "1a", 0.9087, 0.6815, 0.948], ["O", "1a", 0.9375, 0.1644, 0.2501], ["O", "1a", 0.9752, 0.4076, 0.6066], ["O", "1a", 0.9901, 0.5484, 0.3769]], "relaxed_in": "r²SCAN+U (U = 2.4 eV on Ni, 1.7 eV on Mn and 1 eV on V)", "starting_structure": "a calculated one from the Materials Project"}, "ground_state": {"method": "r²SCAN+U", "program": "dft", "energy_above_hull_meV_per_atom": 54, "magnetic_order": "ferrimagnetic"}, "notes_on_the_results": {"notes": ["Electrons, whose edge lies at the zone-boundary point k = (0, 0.5, 0): 0.87 mₑ at 3° from c, 0.88 at 4° from a and 80 normal to the ac plane, with a harmonic mean of 1.31. Their density-of-states mass, that of one band with both spins which would hold as many carriers as all their valleys do, is 1.62 mₑ. At the edge's own wavevector, the next band of its spin lies 0.33 eV higher. Among the states within 0.1 eV of the edge, that vertical distance falls to about 0.23 eV. The other spin's edge lies about 0.47 eV higher.", "The gap of these bands, 0.84 eV, is well under HSE06's, 2.19, but HSE06 can overstate the gaps of such compounds, so either may be the nearer.", "The remaining notes are on the crystal's structure and ground state.", "The crystal's relaxation began in space group R3 with 36 atoms in the primitive cell, and didn't keep that symmetry.", "In rougher runs, whose k-points may differ, another magnetic order lies only 3.7 meV per Ni or Mn or V atom above the one that is given, and has a gap in r²SCAN+U that is about 0.3 eV wider."], "on_the_method": {"known_error": "We have no test on magnets or on bands as narrow as its holes', whose masses depend strongly on the functional and the U, and whose real carriers often hop as small polarons."}}, "run_times": {"this_property": ["r²SCAN+U single point with band energies, 6 runs (36 atoms, 144 k-points, spin-polarised): from 2.0 min (bands at 1 k-point) to 7.3 min (bands at 320 k-points) on 16 vCPUs (AMD EPYC), summing to 28 min.", "BoltzTraP2, band interpolation and Boltzmann transport (36 atoms, 6 bands, 593 irreducible k-points): 7 s on 4 vCPUs (AMD EPYC).", "Together these used 7.5 vCPU-hours."]}}